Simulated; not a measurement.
{"series": "A metal's adatom takes a ligand from the terrace and desorbs (the metal and its face: Pt on Pt(111); the element that it takes: Cl; the atoms of that element that it already has: 3; its other ligands, which are O atoms: 0)", "what_changes": "the atoms of that element on the cell's terrace", "about": "These values are gathered from the members' own records, and the series may have further members that aren't given here. A pair of members is compared in the methods that have both. The methods disagree on it if two put it in opposite orders, each by more than any stated margin, and it's otherwise too close to tell if one is within that margin. Signs are counted likewise. A percentage is null where the mean size is within the margin. Agreement between methods doesn't show that they're right.", "quantities": [{"quantity": "the barrier to the ligand's uptake, from the lowest earlier minimum, in eV", "methods_and_checks": ["Plane-wave PAW DFT on slabs in the DFT code, with no zero-point terms. A learned potential proposed the structures, r²SCAN+rVV10 converged them, and any other method is a single point on those. This sort of step hasn't been checked against measurements. In a related check of 14 measured bonds of H, O, Cl and I atoms to metals, r²SCAN+rVV10 overbound by a mean 12% (28% in the four with a halogen), where RPBE erred by 5%. RPBE has no dispersion term, so can put a state that dispersion binds, as it does a large adsorbed molecule, far too high. The methods' agreement is therefore also counted without it. Each member's path starts from just one arrangement. So a difference of several tenths of an eV, or as much as a barrier itself, may only reflect the side from which the ligand comes, or a missed path."], "members": [{"member": "1", "note": "Its own record lists a doubt.", "r²SCAN+rVV10": 0.56, "rev-vdW-DF2": 0.48, "RPBE": 0.56}, {"member": "4", "note": "Its own record lists a doubt. Its path ends 0.19 eV above the lowest adsorbed product found.", "r²SCAN+rVV10": 0.42, "rev-vdW-DF2": 0.38, "RPBE": 0.53}, {"member": "6", "note": "Its own record lists a doubt. The barrier counts from before a move of 1.6 Å to the path's start, whose own saddle wasn't located. Its path ends 0.17 eV above the lowest adsorbed product found. ", "r²SCAN+rVV10": 0.56, "rev-vdW-DF2": 0.51, "RPBE": 0.66}], "agreement": {"margin": 0.03, "all methods but RPBE": {"on_each_member's_sign": {"agree": 3, "disagree": 0}, "on_each_pair's_order": {"agree": 2, "disagree": 0, "too_close_to_tell": 1}}, "all methods": {"on_each_member's_sign": {"agree": 3, "disagree": 0}, "on_each_pair's_order": {"agree": 1, "disagree": 0, "too_close_to_tell": 2}}, "rev-vdW-DF2 against r²SCAN+rVV10": {"on_each_member's_sign": {"agree": 3, "disagree": 0}, "on_each_pair's_order": {"agree": 2, "disagree": 0, "too_close_to_tell": 1}, "mean_difference": -0.0567, "mean_absolute_difference_as_percent_of_the_mean_size": 11.0, "mean_absolute_difference_in_changes_between_members_as_percent_of_their_mean_size": 28.6}, "RPBE against r²SCAN+rVV10": {"on_each_member's_sign": {"agree": 3, "disagree": 0}, "on_each_pair's_order": {"agree": 1, "disagree": 0, "too_close_to_tell": 2}, "mean_difference": 0.07, "mean_absolute_difference_as_percent_of_the_mean_size": 13.6, "mean_absolute_difference_in_changes_between_members_as_percent_of_their_mean_size": 78.6}}}, {"quantity": "the reaction energy of the ligand's uptake, to the lowest adsorbed product found, in eV", "methods_and_checks": ["Plane-wave PAW DFT on slabs in the DFT code, with no zero-point terms. A learned potential proposed the structures, r²SCAN+rVV10 converged them, and any other method is a single point on those. This sort of step hasn't been checked against measurements. In a related check of 14 measured bonds of H, O, Cl and I atoms to metals, r²SCAN+rVV10 overbound by a mean 12% (28% in the four with a halogen), where RPBE erred by 5%. RPBE has no dispersion term, so can put a state that dispersion binds, as it does a large adsorbed molecule, far too high. The methods' agreement is therefore also counted without it."], "members": [{"member": "1", "note": "Its own record lists a doubt.", "r²SCAN+rVV10": 0.01, "rev-vdW-DF2": -0.04, "RPBE": 0.19}, {"member": "4", "note": "Its own record lists a doubt. r²SCAN+rVV10 chose that product, and in RPBE the path's end is lower.", "r²SCAN+rVV10": -0.14, "rev-vdW-DF2": -0.12}, {"member": "6", "note": "Its own record lists a doubt.", "r²SCAN+rVV10": -0.05, "rev-vdW-DF2": -0.02, "RPBE": 0.38}]}, {"quantity": "the desorption energy of the lowest adsorbed product found, in eV", "methods_and_checks": ["Plane-wave PAW DFT on slabs in the DFT code, with no zero-point terms. A learned potential proposed the structures, r²SCAN+rVV10 converged them, and any other method is a single point on those. This sort of step hasn't been checked against measurements. In a related check of 14 measured bonds of H, O, Cl and I atoms to metals, r²SCAN+rVV10 overbound by a mean 12% (28% in the four with a halogen), where RPBE erred by 5%. RPBE has no dispersion term, so can put a state that dispersion binds, as it does a large adsorbed molecule, far too high. The methods' agreement is therefore also counted without it."], "members": [{"member": "1", "note": "Its own record lists a doubt.", "r²SCAN+rVV10": 4.95, "rev-vdW-DF2": 4.24, "RPBE": 2.14}, {"member": "4", "note": "Its own record lists a doubt. r²SCAN+rVV10 chose that product, and in RPBE the path's end is lower.", "r²SCAN+rVV10": 4.83, "rev-vdW-DF2": 4.19, "RPBE": 1.98}, {"member": "6", "note": "Its own record lists a doubt.", "r²SCAN+rVV10": 4.5, "rev-vdW-DF2": 3.91, "RPBE": 1.36}], "agreement": {"margin": 0.03, "all methods but RPBE": {"on_each_member's_sign": {"agree": 3, "disagree": 0}, "on_each_pair's_order": {"agree": 3, "disagree": 0}}, "all methods": {"on_each_member's_sign": {"agree": 3, "disagree": 0}, "on_each_pair's_order": {"agree": 3, "disagree": 0}}, "rev-vdW-DF2 against r²SCAN+rVV10": {"on_each_member's_sign": {"agree": 3, "disagree": 0}, "on_each_pair's_order": {"agree": 3, "disagree": 0}, "mean_difference": -0.647, "mean_absolute_difference_as_percent_of_the_mean_size": 13.6, "mean_absolute_difference_in_changes_between_members_as_percent_of_their_mean_size": 26.7}, "RPBE against r²SCAN+rVV10": {"on_each_member's_sign": {"agree": 3, "disagree": 0}, "on_each_pair's_order": {"agree": 3, "disagree": 0}, "mean_difference": -2.93, "mean_absolute_difference_as_percent_of_the_mean_size": 61.6, "mean_absolute_difference_in_changes_between_members_as_percent_of_their_mean_size": 73.3}}}, {"quantity": "the reaction energy, to the product in the gas, in eV", "methods_and_checks": ["Plane-wave PAW DFT on slabs in the DFT code, with no zero-point terms. A learned potential proposed the structures, r²SCAN+rVV10 converged them, and any other method is a single point on those. This sort of step hasn't been checked against measurements. In a related check of 14 measured bonds of H, O, Cl and I atoms to metals, r²SCAN+rVV10 overbound by a mean 12% (28% in the four with a halogen), where RPBE erred by 5%. RPBE has no dispersion term, so can put a state that dispersion binds, as it does a large adsorbed molecule, far too high. The methods' agreement is therefore also counted without it."], "members": [{"member": "1", "note": "Its own record lists a doubt.", "r²SCAN+rVV10": 4.96, "rev-vdW-DF2": 4.2, "RPBE": 2.34}, {"member": "4", "note": "Its own record lists a doubt. ", "r²SCAN+rVV10": 4.69, "rev-vdW-DF2": 4.08, "RPBE": 2.19}, {"member": "6", "note": "Its own record lists a doubt.", "r²SCAN+rVV10": 4.45, "rev-vdW-DF2": 3.88, "RPBE": 1.73}], "agreement": {"margin": 0.03, "all methods but RPBE": {"on_each_member's_sign": {"agree": 3, "disagree": 0}, "on_each_pair's_order": {"agree": 3, "disagree": 0}}, "all methods": {"on_each_member's_sign": {"agree": 3, "disagree": 0}, "on_each_pair's_order": {"agree": 3, "disagree": 0}}, "rev-vdW-DF2 against r²SCAN+rVV10": {"on_each_member's_sign": {"agree": 3, "disagree": 0}, "on_each_pair's_order": {"agree": 3, "disagree": 0}, "mean_difference": -0.647, "mean_absolute_difference_as_percent_of_the_mean_size": 13.8, "mean_absolute_difference_in_changes_between_members_as_percent_of_their_mean_size": 37.3}, "RPBE against r²SCAN+rVV10": {"on_each_member's_sign": {"agree": 3, "disagree": 0}, "on_each_pair's_order": {"agree": 3, "disagree": 0}, "mean_difference": -2.61, "mean_absolute_difference_as_percent_of_the_mean_size": 55.6, "mean_absolute_difference_in_changes_between_members_as_percent_of_their_mean_size": 43.1}}}]}